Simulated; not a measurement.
{"formula": "CsSH", "space_group": "I4/m", "property": "surface energy and band edges", "of": {"face": "(2 1 1)", "termination": "H, with Cs2S2 at 0.60 Å, H at 1.22 Å and H at 1.74 Å beneath it as cut"}, "method": {"name": "r²SCAN+rVV10 on a slab, with HSE06 for the band edges that are marked so", "program": "our DFT code", "known_error": "In our tests on ten faces, ionisation energies were on average 0.4 eV off in HSE06 and 0.8 in r²SCAN, and up to 1.1 and 1.7 too low (MgO), and seven faces' affinities 0.3 and 0.4 eV off on average, and up to 0.9 and 1.2; the surface energy is untested."}, "notes": ["The band edges are the crystal's own, and leave out the face's states in the gap.", "The cut breaks 17.9 Cs–S (3.62 to 3.73 Å) bonds per nm², for the two new faces together.", "The slab is bare and stoichiometric. A learned potential (PET-OMat) chose its cut and starting positions, from which r²SCAN+rVV10 relaxed it, with its middle held. A reconstruction may have been missed.", "The remaining notes are on the crystal's structure and ground state.", "The gap in r²SCAN+rVV10 is typically 20 to 30% too narrow, by our tests."], "caution": "Some of these results are doubtful; see the notes after them.", "structure": {"cell": {"a": 8.164, "c": 9.072}, "sites": [["Cs", "4d", 0, 0.5, 0.25], ["Cs", "4e", 0, 0, 0.2317], ["H", "8h", 0.2592, 0.418, 0], ["S", "8h", 0.2519, 0.7415, 0]], "relaxed_in": "r²SCAN+rVV10", "starting_structure": "a calculated one from the Materials Project", "slab": {"atoms": 72, "thickness_A": 20.3, "surface_cell": {"a": 7.34, "b": 12.2, "gamma": 85.0}}}, "values": {"surface_energy_J_per_m2": 0.27, "ionisation_energy_eV": 4.57, "electron_affinity_eV": 0.76, "ionisation_energy_hse06_eV": 5.02, "electron_affinity_hse06_eV": 0.46, "filled_surface_states_above_valence_top_eV": 0.16, "tensile_surface_stress_averaged_over_directions_N_per_m": 0.2, "outer_atoms_move_out_from_slab_middle_A": {"H": 0.6}}, "ground_state": {"method": "r²SCAN+rVV10", "program": "our DFT code", "energy_above_hull_meV_per_atom": 0, "magnetic_order": "none"}, "notes_on_the_results": {"notes": ["Relaxing moves H atoms by up to 1.4 Å, so the values are of a face that has rearranged, and may no longer end as it was cut.", "Another cut of this face gives 0.27 J/m².", "The remaining notes are on the crystal's structure and ground state.", "Only estimates put some other structures of this formula higher, so one may still be lower. They rest partly on a stored DFT result in VASP's r²SCAN, shifted by a fit to the scale of our DFT code's r²SCAN+rVV10, and partly on a structure that a learned potential relaxed, and DFT didn't."]}, "run_times": {"this_property": ["The learned potential PET-OMat, first guess at the structure, which DFT may not use (12 atoms): 9 s on 4 vCPUs (AMD EPYC).", "The learned potential PET-OMat, screening and relaxations of candidate slabs, 3 runs (at most 128 atoms): from 52 s (1 face) to 10 min (12 faces) on 16 vCPUs (AMD EPYC), summing to 13 min.", "Our DFT code, r²SCAN+rVV10 relaxation in a fixed cell, 12 runs (cell with vacuum): from 15 s (24 atoms, 9 k-points, 4 steps) to 48 s (72 atoms, 6 k-points, 5 steps) on 16 vCPUs, summing to 5.1 min.", "Our DFT code, r²SCAN+rVV10 single point, 15 runs (cell with vacuum): from 8 s (24 atoms, 9 k-points) to 32 s (72 atoms, 6 k-points) on 16 vCPUs (AMD EPYC), summing to 3.5 min.", "Our DFT code, r²SCAN+rVV10 single point, 7 runs: from 6 s (12 atoms, 45 k-points) to 25 s (24 atoms, 4 k-points, cell with vacuum) on 4 vCPUs, summing to 1.7 min.", "Our DFT code, r²SCAN+rVV10 single point with band energies, 6 runs (cell with vacuum): from 30 s (36 atoms, 9 k-points, bands at 13 k-points) to 76 s (72 atoms, 6 k-points, bands at 17 k-points) on 16 vCPUs (AMD EPYC), summing to 4.5 min.", "Our DFT code, r²SCAN+rVV10 single point with band energies, 2 runs (12 atoms, bands at 1 k-point): 4 s (16 k-points) and 4 s (3×3×3 k-mesh) on 4 vCPUs (AMD EPYC).", "Our DFT code, HSE06 single point, 7 runs: from 8 s (12 atoms, 16 k-points) to 34 s (24 atoms, 4 k-points, cell with vacuum) on 16 vCPUs (AMD EPYC), summing to 2.8 min.", "Together these used 7.7 vCPU-hours.", "These runs were for 6 cuts of its faces together."]}}